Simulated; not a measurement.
{"formula": "C11H16O2", "space_group": "P2_1", "property": "Bader charges", "method": {"name": "r²SCAN+rVV10, with Bader's analysis of the density", "program": "our DFT code", "known_error": "In our tests on over 100 crystals, our DFT code's and VASP's mean charges of an element differed by 0.01 e in the median, and by about 0.3 e at most, in perchlorates, where our DFT code's match a calculation with all the electrons."}, "notes": ["Sites are numbered by element in the order of the structure's list, and are given only where an element's atoms differ by 0.05 e or more.", "A Bader charge is not an oxidation state: in a salt it's usually smaller, and in an alloy it also counts how the atoms share the space.", "Our own script averages the atoms' charges, and gives any maximum of the density on a bond between two like atoms of a non-metal or metalloid to those atoms.", "The remaining notes are on the crystal's structure and ground state.", "In a crystal of molecules, the gap in r²SCAN+rVV10 was typically 35 to 45% narrower than by G₀W₀ in our tests."], "structure": {"cell": {"a": 6.082, "b": 6.874, "c": 11.424, "beta": 101.07}, "sites": [["C", "2a", 0.0001, 0, 0.3219], ["C", "2a", 0.0627, 0.7921, 0.293], ["C", "2a", 0.0909, 0.6154, 0.7907], ["C", "2a", 0.1144, 0.122, 0.8976], ["C", "2a", 0.1284, 0.1835, 0.7829], ["C", "2a", 0.1983, 0.1033, 0.4022], ["C", "2a", 0.2918, 0.0227, 0.9677], ["C", "2a", 0.3227, 0.1432, 0.7391], ["C", "2a", 0.404, 0.1257, 0.3473], ["C", "2a", 0.4849, 0.9842, 0.9238], ["C", "2a", 0.4993, 0.0445, 0.8092], ["H", "2a", 0.0365, 0.6523, 0.0678], ["H", "2a", 0.0227, 0.1118, 0.1459], ["H", "2a", 0.0191, 0.2709, 0.4846], ["H", "2a", 0.1331, 0.4894, 0.6259], ["H", "2a", 0.1405, 0.5533, 0.3945], ["H", "2a", 0.1152, 0.7669, 0.7683], ["H", "2a", 0.2522, 0.5582, 0.8359], ["H", "2a", 0.2004, 0.7999, 0.2435], ["H", "2a", 0.2447, 0.0184, 0.4846], ["H", "2a", 0.28, -0.0252, 0.0568], ["H", "2a", 0.335, 0.1893, 0.6497], ["H", "2a", 0.365, 0.1939, 0.2595], ["H", "2a", 0.3517, 0.5122, 0.2261], ["H", "2a", 0.3777, 0.4055, 0.0223], ["H", "2a", 0.4788, -0.0162, 0.3377], ["H", "2a", 0.5288, 0.2143, 0.4051], ["O", "2a", 0.1405, 0.6948, 0.4047], ["O", "2a", 0.1292, 0.293, 0.4336]], "relaxed_in": "r²SCAN+rVV10", "starting_structure": "a measured one from the Crystallography Open Database"}, "values": {"mean_charges_e": {"C": 0.07, "H": 0.1, "O": -1.18}, "charges_of_unlike_sites_e": {"C1": 0.04, "C2": 0.51, "C3": -0.03, "C4": -0.06, "C5": -0.03, "C6": 0.51, "C7": -0.04, "C8": -0.06, "C9": -0.02, "C10": -0.04, "C11": -0.04, "H1": 0.04, "H2": -0.01, "H3": 0.61, "H4": 0.01, "H5": 0.63, "H6": 0.04, "H7": 0.01, "H8": 0.01, "H9": 0.01, "H10": 0.04, "H11": 0.06, "H12": 0.01, "H13": 0.04, "H14": 0.06, "H15": 0.01, "H16": 0.04}, "mean_basin_volumes_Å3": {"C": 9.6, "H": 6.0, "O": 15.8}}, "ground_state": {"method": "r²SCAN+rVV10", "program": "our DFT code", "energy_above_hull_meV_per_atom": 122, "magnetic_order": "none"}, "notes_on_the_results": {"notes": ["The remaining notes are on the crystal's structure and ground state.", "Its volume ends 10% smaller than in the measured structure from which it began. The calculation leaves out thermal and zero-point expansion."]}, "run_times": {"this_property": ["Our DFT code, r²SCAN+rVV10 single point with Bader charges (58 atoms, 90 k-points): 31 s on 16 vCPUs (AMD EPYC)."]}}